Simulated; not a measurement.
{"formula": "Y4MnOSe6", "space_group": "P6_3mc", "property": "Raman spectrum", "method": {"name": "harmonic modes at Γ, from force constants by displacements in r²SCAN", "program": "The DFT code, with our own scripts for the modes and their symmetries", "known_error": "In our tests on 11 magnets with a gap, ten of them with a U, half of 62 measured Raman lines were met within 1.2%, and nine in ten within 3.8%."}, "notes": ["Only a few kinds of bond are examined in naming a mode's motion, so it may also stretch others.", "The magnetic order has less symmetry than the atoms, and the modes are averaged over its domains, so any splitting that it causes is left out.", "Scattering by magnons is left out.", "The remaining notes are on the crystal's structure and ground state.", "r²SCAN can choose the wrong magnetic order, or give one to a crystal that really has none."], "caution": "The crystal's structure or ground state is in some doubt; see the notes after the results.", "structure": {"cell": {"a": 9.405, "c": 6.833}, "sites": [["Y", "2b", "1/3", "2/3", 0], ["Y", "6c", 0.2026, 0.7974, 0.4498], ["Mn", "2a", 0, 0, 0.2888], ["O", "2b", "1/3", "2/3", 0.3309], ["Se", "6c", 0.1291, 0.8709, 0.0579], ["Se", "6c", 0.4664, 0.5336, 0.7351]], "relaxed_in": "r²SCAN", "starting_structure": "a guess, made by putting other elements into another crystal's structure, and relaxing or resizing it with learned potentials"}, "values": {"lines_allowed_by_symmetry": 31, "strongest_line_cm-1": null, "strongest_line_percent_of_area": null, "strongest_line_efficiency_1e-9_per_cm_per_sr": null, "total_efficiency_1e-9_per_cm_per_sr": null, "lines": [{"frequency_cm-1": 22, "symmetry": "E2", "kinetic_energy_and_motion": "Y 64%, Se 36%"}, {"frequency_cm-1": 63, "symmetry": "E1", "kinetic_energy_and_motion": "Y 57%, Se 42%"}, {"frequency_cm-1": 75, "symmetry": "E2", "kinetic_energy_and_motion": "Se 53%, Y 44%"}, {"frequency_cm-1": 88, "symmetry": "E2", "kinetic_energy_and_motion": "Se 52%, Mn 38%; stretches Mn–Se"}, {"frequency_cm-1": 92, "symmetry": "A1", "kinetic_energy_and_motion": "Mn 55%, Se 31%"}, {"frequency_cm-1": 96, "symmetry": "E1", "kinetic_energy_and_motion": "Se 44%, Mn 29%, Y 27%"}, {"frequency_cm-1": 103, "symmetry": "E1", "kinetic_energy_and_motion": "Y 61%, Se 37%; bends Y₄O groups"}, {"frequency_cm-1": 105, "symmetry": "E2", "kinetic_energy_and_motion": "Y 57%, Se 40%"}, {"frequency_cm-1": 122, "symmetry": "E2", "kinetic_energy_and_motion": "Se 50%, Y 48%"}, {"frequency_cm-1": 130, "symmetry": "E2", "kinetic_energy_and_motion": "Se 88%"}, {"frequency_cm-1": 135, "symmetry": "E1", "kinetic_energy_and_motion": "Se 56%, Y 39%"}, {"frequency_cm-1": 140, "symmetry": "E1", "kinetic_energy_and_motion": "Se 75%, Y 25%"}, {"frequency_cm-1": 141, "symmetry": "A1", "kinetic_energy_and_motion": "Se 72%, Y 16%"}, {"frequency_cm-1": 143, "symmetry": "E2", "kinetic_energy_and_motion": "Se 53%, Mn 40%; stretches Mn–Se"}, {"frequency_cm-1": 146, "symmetry": "E1", "kinetic_energy_and_motion": "Y 47%, Se 39%"}, {"frequency_cm-1": 150, "symmetry": "E1", "kinetic_energy_and_motion": "Se 59%, Y 37%"}, {"frequency_cm-1": 150, "symmetry": "A1", "kinetic_energy_and_motion": "Se 48%, Y 30%, Mn 21%; stretches Mn–Se"}, {"frequency_cm-1": 154, "symmetry": "A1", "kinetic_energy_and_motion": "Se 72%, Y 27%"}, {"frequency_cm-1": 158, "symmetry": "E1", "kinetic_energy_and_motion": "Se 77%, Y 22%"}, {"frequency_cm-1": 159, "symmetry": "E2", "kinetic_energy_and_motion": "Se 70%, Y 29%"}, {"frequency_cm-1": 163, "symmetry": "E2", "kinetic_energy_and_motion": "Se 60%, Y 39%"}, {"frequency_cm-1": 175, "symmetry": "A1", "kinetic_energy_and_motion": "Se 73%, Y 22%"}, {"frequency_cm-1": 177, "symmetry": "E2", "kinetic_energy_and_motion": "Se 63%, Y 23%; stretches Mn–Se"}, {"frequency_cm-1": 186, "symmetry": "E1", "kinetic_energy_and_motion": "Se 81%"}, {"frequency_cm-1": 190, "symmetry": "A1", "kinetic_energy_and_motion": "Y 54%, Se 45%"}, {"frequency_cm-1": 198, "symmetry": "E2", "kinetic_energy_and_motion": "Y 65%, Se 33%"}, {"frequency_cm-1": 199, "symmetry": "E1", "kinetic_energy_and_motion": "Se 35%, Mn 33%, Y 30%; stretches Mn–Se"}, {"frequency_cm-1": 235, "symmetry": "A1", "kinetic_energy_and_motion": "Y 95%; stretches Y–O symmetrically"}, {"frequency_cm-1": 391, "symmetry": "E1", "kinetic_energy_and_motion": "O 95%; stretches Y–O antisymmetrically"}, {"frequency_cm-1": 397, "symmetry": "E2", "kinetic_energy_and_motion": "O 95%; stretches Y–O antisymmetrically"}, {"frequency_cm-1": 398, "symmetry": "A1", "kinetic_energy_and_motion": "O 96%; stretches Y–O antisymmetrically"}], "optical_modes_by_where_symmetry_allows_them": {"Raman": "12E2", "Raman and infrared": "8A1 + 11E1", "neither Raman nor infrared": "3A2 + 9B1 + 3B2"}}, "ground_state": {"method": "r²SCAN", "program": "dft", "energy_above_hull_meV_per_atom": 62, "magnetic_order": "antiferromagnetic"}, "notes_on_the_results": {"notes": ["The lines' areas aren't calculated. They are calculated only for cells of up to 600 valence electrons, semicore shells included, and this one has 644.", "A separate calculation of its harmonic spectrum, by frozen waves, found no imaginary mode at its own wavevectors.", "The remaining notes are on the crystal's structure and ground state.", "Without a U, the gap in r²SCAN of a compound with moments on an open d shell can be several times too narrow."]}, "run_times": {"this_property": ["r²SCAN finite-difference Γ-point phonons with their ground state (48 atoms, 18 k-points, spin-polarised): 44 min on 16 vCPUs (Intel Xeon)."]}}